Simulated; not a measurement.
{"formula": "KUO(PO4)", "space_group": "C2/c", "property": "refractive index and optical absorption", "method": {"name": "r²SCAN+U by independent particles, moved to HSE06's gap, without excitons, local fields, phonons or spin–orbit coupling", "program": "dft", "known_error": "We have no test on magnets, and in our tests on 54 other crystals with direct gaps over 1.2 eV, it missed the refractive index measured below the gap by 3% on average."}, "notes": ["Spin–orbit coupling, which is left out, splits a partly filled f shell, and may change the gap and this spectrum markedly.", "The onsets share the error of HSE06's gap. We have no test on such magnets, and in our tests on four magnetic dioxides of actinides HSE06 missed the measured gap by 0.3 eV on average.", "The remaining notes are on the crystal's structure and ground state.", "The ground state's moments on uranium are the spins alone, without the orbital moments that spin–orbit coupling brings. The real moments on uranium, and their order, may be quite different, or they may vanish.", "In our tests on UO₂, CeO₂ and CeF₃, the gap in r²SCAN+U was about 1 to 3 eV too narrow (against the measured gaps in Chen and Kaltsoyannis, J. Phys. Chem. C 126, 11426, 2022; Lukens et al., Chemical Science, 2023; and Itoh et al., Journal of Luminescence, 2009).", "With spin–orbit coupling a gap in r²SCAN+U is usually too narrow, so it needn't be nearer the real one than the gap without.", "r²SCAN+U can choose the wrong magnetic order, or give one to a crystal that really has none."], "structure": {"cell": {"a": 7.229, "b": 9.626, "c": 7.91, "beta": 114.01}, "sites": [["K", "4e", 0, 0.3395, 0.25], ["U", "4a", 0, 0, 0], ["P", "4e", 0, 0.6845, 0.25], ["O", "4e", 0, 0.074, 0.25], ["O", "8f", 0.0861, 0.2224, 0.6389], ["O", "8f", 0.1678, 0.4104, 0.8849]], "relaxed_in": "r²SCAN+U (U = 1 eV on uranium)", "starting_structure": "a calculated one from the Alexandria database"}, "values": {"refractive_index_at_long_wavelengths": 1.72, "electronic_permittivity": 2.95, "refractive_index_at_589_nm": 1.74, "refractive_index_at_589_nm_by_polarisation": {"nearly perpendicular to the bc plane": 1.69, "along b": 1.72, "at 7° from c": 1.81}, "birefringence_at_long_wavelengths": 0.12, "birefringence_at_589_nm": 0.129, "abbe_number": 45, "onset_of_direct_absorption_at_1_per_μm_eV": 4.34, "onset_above_band_gap_eV": 0.8, "onset_of_direct_absorption_at_10_per_μm_eV": 6.19, "direct_absorption_at_589_nm_per_μm": 0, "efficiency_of_an_ideal_solar_cell_0.5_μm_thick_by_direct_absorption_percent": 0.2}, "ground_state": {"method": "r²SCAN+U", "program": "dft", "energy_above_hull_meV_per_atom": 39, "magnetic_order": "antiferromagnetic"}, "notes_on_the_results": {"notes": ["Every transition is moved up by 1.35 eV, which makes the least direct gap 3.55 eV, as in HSE06. That is also its band gap.", "The transition across r²SCAN+U's least direct gap, at Γ, is forbidden or nearly so: its Kane energy 2|p|²/m is under 0.01 eV. No transition at that point up to 3.0 eV higher has a mean Kane energy of 1 eV.", "Direct absorption that is under 1 per μm, but can still matter in a thick piece, begins at the least direct gap of 3.55 eV.", "Some polarisation reaches 1 per μm at 4.25 eV, and at 4.49 eV all of them do, a spread of 0.24 eV. The first polarisation lies along b and the last nearly perpendicular to the bc plane, 90° apart. In between, the strongest absorption falls back to 1.2 per μm, at 4.30 eV.", "Up to 11 eV, the mean ε₂, smoothed by 0.1 eV, has a peak of 2.9 at 9.4 eV.", "In a magnet one shift for all transitions is crude, and those within an ion's own shell, which colour many such crystals, are missing. Local fields, which are strong in a molecule or a molecular ion, would lower the index most along its bonds, and can halve the birefringence. With uranium, spin–orbit coupling could lower the edge by anything from almost nothing to about 1.2 eV, and no value from this spectrum is corrected for that. If p, d or f levels of uranium form a band edge, spin–orbit coupling mixes them, which can brighten a weak or forbidden transition, though not one that parity forbids, and can shrink the spread between polarisations. r²SCAN+U misplaces the f levels of uranium, so the transitions from or to them are unreliable."]}, "run_times": {"this_property": ["HSE06 single point with band energies, 2 runs (16 atoms, 30 k-points, spin-polarised): 5.1 min (bands at 5 k-points) and 13 min (bands at 7 k-points) on 16 vCPUs.", "PBEsol+U single point, 2 runs (16 atoms, 12 k-points, spin-polarised): 21 to 51 s each on 4 vCPUs (Intel Xeon).", "PBEsol+U search for the lowest filling of the orbitals (16 atoms, 12 k-points, spin-polarised, light settings): 96 s on 4 vCPUs (Intel Xeon).", "r²SCAN+U single point with independent-particle optics, 2 runs (16 atoms, 180 k-points, spin-polarised): 3.4 min (1 k-point for the optics, 48 empty bands) and 31 min (77 empty bands, k·p interpolation between the k-points) on 16 vCPUs (Intel Xeon).", "Together these used 14 vCPU-hours."]}}